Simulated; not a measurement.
{"formula": "URe2", "space_group": "Cmcm", "property": "orbital make-up of the electronic states", "method": {"name": "r²SCAN, with Löwdin's projections of the states", "program": "our DFT code", "known_error": "In our tests on 61 crystals, our DFT code and VASP agreed within 0.05 eV on a centre and 1 point on a share nine times in ten, but another choice of orbitals often changes a share by 10 to 60% of itself, and typically moves a centre by 0.1 eV, or by 0.3 for an early metal's d and 0.7 for a metal's p."}, "notes": ["Our DFT code projects the states on free atoms' orbitals, made orthogonal by Löwdin's method, and our own script averages over energy, so counts and shares are approximate.", "A shell's centre is the mean energy of the middle 80% of its filled states, over all its element's atoms, and its marks are the means around their 10% and 90% points. Its count includes its share of the bonds, so a formally empty shell has one too.", "Energies are from the Fermi level, and states are counted down to −12 eV, or −17 for U 6d. A shell may have gaps between its marks, so its centre is a mean and needn't be a level. Weight in a distant band can pull a mark far out, and the centre too.", "In reality the 5f states of U are much changed by spin–orbit coupling and by correlation, which are left out, so their figures are only a rough guide.", "Densities of states are of both spins, and are converged to about 5%, except beside narrow peaks and in dips. Those at the Fermi level are averaged over about 0.1 eV, so beside a steep edge they take in its tail.", "The rest of the states lies in shells that aren't named, such as most elements' outer s, or in no orbital, as between the atoms. Most metals' empty p shells aren't projected on, so their neighbours' counts and shares take in part of that weight.", "The d shell of U is wide enough to take in part of the neighbours' states, so its weight in the filled states and at the Fermi level can be too high.", "These states are calculated without spin–orbit coupling, which would split Re 5d.", "The remaining notes are on the crystal's structure and ground state.", "A partly filled 5f shell has several states in r²SCAN, and a calculation can end in one that is up to 0.1 eV per atom above the lowest, with another gap and another ranking of the magnetic orders. In our tests, r²SCAN's volumes for metals with moments on uranium ran from 4% too small to 7% too large.", "DFT can miss strong correlation in the 5f bands of uranium, so the real states at the Fermi level may be quite different.", "r²SCAN can give a metal moments that are too large, or that the real one lacks, and can choose the wrong order."], "caution": "The crystal's structure or ground state is in some doubt; see the notes after the results.", "values": {"filled_shells": {"U 6d": {"electrons_per_atom": 3.0, "centre_eV": -2.91, "lower_mark_eV": -5.4, "upper_mark_eV": -0.7}, "U 5f": {"electrons_per_atom": 2.9, "centre_eV": -0.87, "lower_mark_eV": -2.8, "upper_mark_eV": -0.1}, "Re 5d": {"electrons_per_atom": 5.8, "centre_eV": -2.92, "lower_mark_eV": -5.1, "upper_mark_eV": -0.8}}, "states_at_the_fermi_level_per_eV_per_atom": 1.19, "mean_states_per_eV_per_atom_in_ranges_from_the_fermi_level": {"−1.5 to 0 eV": 1.26, "−0.3 to 0 eV": 1.37, "0 to 0.3 eV": 1.17, "0 to 1.5 eV": 1.72}, "shares_at_the_fermi_level_percent": {"U 5f": 55, "Re 5d": 28, "U 6d": 10, "the rest": 7}, "states_at_the_fermi_level_per_eV_per_atom_of_its_element": {"U 6d": 0.35, "U 5f": 1.95, "Re 5d": 0.5}}, "structure": {"cell": {"a": 5.885, "b": 8.639, "c": 8.589}, "sites": [["U", "8f", 0, 0.334, 0.0682], ["Re", "4a", 0, 0, 0], ["Re", "4c", 0, 0.8225, 0.25], ["Re", "8g", 0.2527, 0.0807, 0.25]], "relaxed_in": "r²SCAN", "starting_structure": "a measured one from the Crystallography Open Database"}, "ground_state": {"method": "r²SCAN", "program": "our DFT code", "energy_above_hull_meV_per_atom": 0, "magnetic_order": "ferromagnetic"}, "notes_on_the_results": {"notes": ["Within 1.5 eV of the Fermi level the density of states, per eV and atom and averaged over about 0.1 eV, is highest (3.03) at the upper end of that range. Within 1.5 eV of the Fermi level it is lowest (1.10) at −1.45 eV.", "The remaining notes are on the crystal's structure and ground state.", "The ground state's moments on uranium are the spins alone, without the orbital moments that spin–orbit coupling brings. The real moments on uranium, and their order, may be quite different, and in many such metals they vanish."]}, "run_times": {"this_property": ["Our DFT code, r²SCAN single point with density of states (12 atoms, 196 k-points, 1,568-point k-mesh for the density of states, spin-polarised): 2.9 min on 16 vCPUs (AMD EPYC)."]}}